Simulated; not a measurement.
{"formula": "Mn2GaCr3S8", "space_group": "R-3m", "property": "effective masses", "method": {"name": "r²SCAN without spin–orbit coupling or phonons, as the bare bands' conductivity masses, averaged over each edge's carriers at 300 K", "program": "The DFT code and BoltzTraP2 26.3.1", "known_error": "We have no test on magnets, whose masses depend strongly on the functional."}, "notes": ["A carrier's mass is the harmonic mean over directions.", "The distance to the next band is the least at one k-point, among the states within 0.1 eV of the edge.", "Spin–orbit coupling splits a degenerate valence top, and can make the holes' density-of-states mass lighter.", "The moments are held in their order, which a real crystal may have lost at 300 K. Another order, even of nearly the same energy, can halve or double a heavy mass.", "The remaining notes are on the crystal's structure and ground state.", "r²SCAN can choose the wrong magnetic order, or give one to a crystal that really has none."], "caution": "The crystal's structure or ground state is in some doubt; see the notes after the results.", "structure": {"cell": {"a": 7.166, "c": 17.578}, "sites": [["Mn", "6c", 0, 0, 0.3752], ["Ga", "3a", 0, 0, 0], ["Cr", "9d", 0.5, 0, 0.5], ["S", "6c", 0, 0, 0.2384], ["S", "18h", 0.1532, 0.8468, 0.088]], "relaxed_in": "r²SCAN", "starting_structure": "a calculated one from the Materials Project"}, "values": {"electron_mass_mₑ": 0.59, "electron_masses_by_direction_mₑ": {"in the ab plane": 0.54, "along c": 0.72}, "electron_density_of_states_mass_mₑ": 0.55, "effective_density_of_conduction_states_at_300_K_per_cm3": 1e+19, "distance_to_the_next_conduction_band_of_its_spin_eV": 0.56, "hole_mass_mₑ": 2.4, "hole_masses_by_direction_mₑ": {"in the ab plane": 1.8, "along c": 7.5}, "hole_density_of_states_mass_mₑ": 4.0, "effective_density_of_valence_states_at_300_K_per_cm3": 2e+20, "distance_to_the_next_valence_band_of_its_spin_eV": 0.0}, "ground_state": {"method": "r²SCAN", "program": "dft", "energy_above_hull_meV_per_atom": 22, "magnetic_order": "antiferromagnetic"}, "notes_on_the_results": {"notes": ["Two bands of one spin meet at the valence top.", "The magnetic cell is twice as large as the crystal's primitive cell. That folds the bands, so the next band can be the same one, brought from another wavevector.", "The remaining notes are on the crystal's structure and ground state.", "Without a U, the gap in r²SCAN of a compound with moments on an open d shell can be several times too narrow."]}, "run_times": {"this_property": ["r²SCAN single point with band energies, 6 runs (28 atoms, 98 k-points, spin-polarised): from 22 s (bands at 16 k-points) to 2.4 min (bands at 320 k-points) on 16 vCPUs (AMD EPYC), summing to 8.1 min.", "BoltzTraP2, band interpolation and Boltzmann transport (28 atoms, 16 bands, 259 irreducible k-points): 13 s on 4 vCPUs (AMD EPYC).", "Together these used 2.2 vCPU-hours."]}}